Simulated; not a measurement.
{"formula": "Ca2YbAsCl3", "space_group": "P4/mmm", "property": "orbital make-up of the electronic states", "method": {"name": "r²SCAN+rVV10, with Löwdin's projections of the states", "program": "our DFT code", "known_error": "In our tests on 61 crystals, our DFT code and VASP agreed within 0.05 eV on a centre and 1 point on a share nine times in ten, but another choice of orbitals often changes a share by 10 to 60% of itself, and typically moves a centre by 0.1 eV, or by 0.3 for an early metal's d and 0.7 for a metal's p."}, "notes": ["Our DFT code projects the states on free atoms' orbitals, made orthogonal by Löwdin's method, and our own script averages over energy, so counts and shares are approximate.", "A shell's centre is the mean energy of the middle 80% of its filled states, over all its element's atoms, and its marks are the means around their 10% and 90% points. Its count includes its share of the bonds, so a formally empty shell has one too.", "Energies are from the valence-band top, and states are counted down to −12 eV, or −17 for Yb 5d, As 4s, As 4p and Cl 3p. A shell may have gaps between its marks, so its centre is a mean and needn't be a level. Weight in a distant band can pull a mark far out, and the centre too.", "The shares of the highest filled and the lowest empty state are means over any states that are degenerate with them. Those within 0.3 eV can differ, since a flatter band nearby can outweigh that state.", "The rest of the states lies in shells that aren't named, such as most elements' outer s, or in no orbital, as between the atoms. Most metals' empty p shells aren't projected on, so their neighbours' counts and shares take in part of that weight.", "The empty d shell of Ca is projected on for the shares, and not for the counts.", "The d shells of Ca and Yb are wide enough to take in part of the neighbours' states, so their weight in the filled states can be too high.", "These states are calculated without spin–orbit coupling, which would split Yb 4f, and could mix or swap the make-up of the band edges.", "The remaining notes are on the crystal's structure and ground state.", "r²SCAN binds trivalent Yb too weakly, by about 0.6 eV for each Yb atom beyond its usual error, and divalent YbCl₂ by 0.4, in our tests against measurement.", "r²SCAN puts ytterbium's filled 4f states too high, so the real gap may be much wider than r²SCAN's.", "With spin–orbit coupling a gap in r²SCAN+rVV10 is usually too narrow, so it needn't be nearer the real one than the gap without."], "structure": {"cell": {"a": 5.691, "c": 5.688}, "sites": [["Ca", "2e", 0, 0.5, 0.5], ["Yb", "1a", 0, 0, 0], ["As", "1b", 0, 0, 0.5], ["Cl", "1d", 0.5, 0.5, 0.5], ["Cl", "2f", 0, 0.5, 0]], "relaxed_in": "r²SCAN+rVV10", "starting_structure": "a calculated one from the Open Quantum Materials Database"}, "values": {"filled_shells": {"Yb 5d": {"electrons_per_atom": 1.3, "centre_eV": null, "lower_mark_eV": null, "upper_mark_eV": -2.3}, "Yb 4f": {"electrons_per_atom": 13.9, "centre_eV": -0.13, "lower_mark_eV": -0.2, "upper_mark_eV": -0.1}, "As 4s": {"electrons_per_atom": 1.6, "centre_eV": -11.04, "lower_mark_eV": -11.2, "upper_mark_eV": -10.5}, "As 4p": {"electrons_per_atom": 4.7, "centre_eV": -2.82, "lower_mark_eV": -3.4, "upper_mark_eV": -2.3}, "Cl 3p": {"electrons_per_atom": 5.6, "centre_eV": -6.19, "lower_mark_eV": -6.8, "upper_mark_eV": -5.3}}, "shares_within_0.3_eV_of_the_valence_band_top_percent": {"Yb 4f": 99, "Ca 3d": 1}, "shares_within_0.3_eV_of_the_conduction_band_bottom_percent": {"Ca 3d": 55, "Yb 5d": 36, "Yb 4f": 3, "As 4p": 1, "Cl 3p": 1, "the rest": 4}, "shares_of_the_highest_filled_state_percent": {"Yb 4f": 92, "As 4p": 6, "Cl 3p": 1}, "shares_of_the_lowest_empty_state_percent": {"Ca 3d": 52, "Yb 5d": 45, "the rest": 4}}, "ground_state": {"method": "r²SCAN+rVV10", "program": "our DFT code", "energy_above_hull_meV_per_atom": 8, "magnetic_order": "none"}, "notes_on_the_results": {"notes": ["Part of Yb 5d lies far down, among the s bands, which pull its lower mark down to −10.3 eV, and can pull its centre too, which comes out at −5.27 eV, so neither is given as a value.", "The remaining notes are on the crystal's structure and ground state.", "Spin–orbit coupling takes the ground state's density of states at the Fermi level from 0.00 to 1.55 per eV per atom."]}, "run_times": {"this_property": ["Our DFT code, r²SCAN+rVV10 single point with density of states, 2 runs (7 atoms, 5×5×5 k-mesh, 10×10×10 k-mesh for the density of states): 11 to 16 s each on 16 vCPUs (Intel Xeon).", "Of these, the runs added for the analysis of the shells (methods run: r²SCAN+rVV10) used 4.3 vCPU-minutes.", "Of these, the runs added for the analysis of the band edges (methods run: r²SCAN+rVV10) used 2.9 vCPU-minutes.", "A calculation may also rest on runs that weren't added for it."]}}